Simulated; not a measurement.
{"formula": "C18H4N2O4", "space_group": "P2_1/c", "property": "electric field gradients and quadrupole couplings", "method": {"name": "r²SCAN+rVV10", "program": "dft", "known_error": "In our tests on 74 crystals, 83 quadrupole couplings of various elements lay typically 10% from the measured ones, and within 25% four times in five, though small ones can be far off."}, "notes": ["The gradients are for atoms at rest. Vzz is the tensor's principal value of largest size. A coupling is the size of eQVzz/h, for the isotope's tabulated quadrupole moment Q (Stone, IAEA, INDC(NDS)-0833, 2021). A site's number counts its element's sites in the structure's order.", "Our tests had no ²H, and no ¹⁴N in a molecule. Where water or a CH₃, NH₃ or NH₄ group turns, a measured coupling is an average, and can be far smaller."], "caution": "The crystal's structure or ground state is in some doubt; see the notes after the results.", "values": {"sites": {"C1": {"Vzz_1e21_V_per_m2": 4.78, "asymmetry": 0.19}, "C2": {"Vzz_1e21_V_per_m2": 3.19, "asymmetry": 0.28}, "C3": {"Vzz_1e21_V_per_m2": 2.16, "asymmetry": 0.26}, "C4": {"Vzz_1e21_V_per_m2": 4.57, "asymmetry": 0.11}, "C5": {"Vzz_1e21_V_per_m2": 2.25, "asymmetry": 0.26}, "C6": {"Vzz_1e21_V_per_m2": 4.22, "asymmetry": 0.22}, "C7": {"Vzz_1e21_V_per_m2": 4.34, "asymmetry": 0.25}, "C8": {"Vzz_1e21_V_per_m2": -2.01, "asymmetry": 0.28}, "C9": {"Vzz_1e21_V_per_m2": -3.6, "asymmetry": 0.05}, "H1": {"Vzz_1e21_V_per_m2": 2.72, "asymmetry": 0.04, "isotope": "2H", "quadrupole_coupling_size_MHz": 0.188, "highest_NQR_line_MHz": 0.143}, "H2": {"Vzz_1e21_V_per_m2": 2.82, "asymmetry": 0.05, "isotope": "2H", "quadrupole_coupling_size_MHz": 0.195, "highest_NQR_line_MHz": 0.149}, "O1": {"Vzz_1e21_V_per_m2": -18.4, "asymmetry": 0.34, "isotope": "17O", "quadrupole_coupling_size_MHz": 11.4, "highest_NQR_line_MHz": 3.35}, "O2": {"Vzz_1e21_V_per_m2": -18.9, "asymmetry": 0.44, "isotope": "17O", "quadrupole_coupling_size_MHz": 11.7, "highest_NQR_line_MHz": 3.39}, "N": {"Vzz_1e21_V_per_m2": -8.16, "asymmetry": 0.07, "Vzz_axis": "towards a neighbouring C", "isotope": "14N", "quadrupole_coupling_size_MHz": 4.03, "highest_NQR_line_MHz": 3.1}}}, "structure": {"cell": {"a": 10.95, "b": 6.545, "c": 9.122, "beta": 100.56}, "sites": [["C", "4e", 0.0241, 0.1411, 0.1275], ["C", "4e", 0.0664, 0.0184, 0.5244], ["C", "4e", 0.1105, 0.2002, 0.5979], ["C", "4e", 0.1159, 0.6812, 0.419], ["C", "4e", 0.1543, 0.6268, 0.9979], ["C", "4e", 0.2373, 0.2347, 0.6442], ["C", "4e", 0.2805, 0.5943, 0.0457], ["C", "4e", 0.3224, 0.0863, 0.6194], ["C", "4e", 0.4522, 0.1122, 0.6702], ["H", "4e", 0.2684, 0.1235, 0.2003], ["H", "4e", 0.3449, 0.7111, 0.0248], ["O", "4e", 0.0583, 0.5247, 0.681], ["O", "4e", 0.1886, 0.5524, 0.393], ["N", "4e", 0.4416, 0.6252, 0.7893]], "relaxed_in": "r²SCAN+rVV10", "starting_structure": "a measured one from the Crystallography Open Database"}, "ground_state": {"method": "r²SCAN+rVV10", "program": "dft", "energy_above_hull_meV_per_atom": 354, "magnetic_order": "none"}, "notes_on_the_results": {"notes": ["Among the atoms of N, Vzz lies along 2 different directions.", "By Löwdin's projections, N's p orbital along the axis of Vzz holds 1.49 electrons, and the two across it 1.11 each on average. These counts move charge from anions to cations, so they compare only between sites with like neighbours, and to about 0.03 electron. In our tests such counts followed large changes of a gradient, but not always those of about 10%.", "The remaining notes are on the crystal's structure and ground state.", "In our tests on crystals of molecules, so narrow a gap in r²SCAN+rVV10 was typically 25 to 40% narrower than HSE06's, which may itself be too narrow."]}, "run_times": {"this_property": ["r²SCAN+rVV10 single point with electric field gradients (56 atoms, 60 k-points): 16 s on 16 vCPUs (AMD EPYC).", "r²SCAN+rVV10 single point (56 atoms, 60 k-points): 23 s on 16 vCPUs (AMD EPYC).", "Together these used 10 vCPU-minutes."]}}